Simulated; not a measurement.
{"formula": "CdZnSe2", "space_group": "Cm", "property": "point defect", "of": {"defect": "interstitial H"}, "method": {"name": "DD-RSH-CAM supercell at one k-point, with the atoms held where r²SCAN+rVV10 left them after a search in PBEsol, and corrected for its size", "program": "VASP 6.6.1, with our DFT code for the band gap and the permittivities, and pydefect 0.10.1 for the correction", "known_error": "Hydrogen's levels were 0.13 eV from measured ones on average in eight semiconductors."}, "notes": ["Charges from +1 to −1 were calculated, in a supercell of 48 atoms whose images lie 11.0 Å apart. There, at one mean-value k-point, away from Γ, VASP relaxed eleven defect structures with PBEsol, and then, with r²SCAN+rVV10, the best at each charge that the defect held. A relaxation stops, often at its first step in the second functional, once it is predicted to gain under 4 meV more in the first or 8 meV in the second, and that gain is counted. One that runs out of steps may have up to 50 meV left. The size correction (after Kumagai and Oba) uses a static permittivity of 9.7 to 9.8 by axis.", "Only its likeliest places were calculated, so a lower one may have been missed. Only the nearest neighbours are listed, so longer bonds may be left out.", "The remaining notes are on the crystal's structure and ground state.", "The gap in r²SCAN+rVV10 is typically 20 to 30% too narrow, by our tests."], "structure": {"cell": {"a": 13.726, "b": 4.123, "c": 7.23, "beta": 99.62}, "sites": [["Cd", "2a", 0, 0, 0], ["Cd", "2a", 0.2438, 0, 0.7335], ["Zn", "2a", 0.4926, 0, 0.484], ["Zn", "2a", 0.7485, 0, 0.2447], ["Se", "2a", 0.1949, 0, 0.0709], ["Se", "2a", 0.4381, 0, 0.7878], ["Se", "2a", 0.6731, 0, 0.5285], ["Se", "2a", 0.9295, 0, 0.3179]], "relaxed_in": "r²SCAN+rVV10", "starting_structure": "a calculated one from the Alexandria database"}, "values": {"host_band_gap_eV": 2.39, "stable_charges": [1, -1], "transition_levels": [{"charges": "+1/-1", "above_valence_band_eV": 1.89, "below_conduction_band_eV": 0.5}]}, "ground_state": {"method": "r²SCAN+rVV10", "program": "our DFT code", "energy_above_hull_meV_per_atom": 10, "magnetic_order": "none"}, "notes_on_the_results": {"notes": ["VASP then ran DD-RSH-CAM on three of the defect's structures and on the perfect cell, with the atoms held. Those are the states that were stable in r²SCAN or might become so, and the hybrid hasn't tested any other charge. The valence-band top is the perfect cell's highest level, moved by r²SCAN's step from its k-point to the true top, and the gap of 2.4 eV is DD-RSH-CAM's by our DFT code. DD-RSH-CAM's share of exact exchange falls from 100% at short range to 15% at long range, which is the inverse of the crystal's electronic permittivity, and is half way between at 0.4 Å.", "As the Fermi level rises through the gap, the defect's charge goes from +1 to −1. (+1/−1) lies 1.89 eV above the valence-band top and 0.50 eV below the conduction-band bottom. It takes more than one electron at once (negative U), and there the charge 0 lies 0.48 eV higher by a hydrogen-like estimate.", "Counting from the valence-band top, the study from r²SCAN+rVV10's energies, in HSE06's gap of 1.8 eV, has (+1/−1) at 1.40 eV. That puts (+1/−1) 0.44 eV below HSE06's conduction-band bottom.", "At a charge of +1, it has 1 Se at 1.49 Å. At a charge of −1, it has 1 Zn at 1.79 Å and 2 Cd at 2.13 Å.", "The remaining notes are on the crystal's structure and ground state.", "Another structure of this formula, one built by analogy in space group I-42d, lies 5 meV per atom below the crystal."]}, "run_times": {"this_property": ["Our DFT code, r²SCAN DFPT permittivity and Born charges with their ground state (8 atoms, 128 k-points, 363-point k-mesh for the density and further k-points of its own for the field's response): 1.7 min on 16 vCPUs (AMD EPYC).", "Our DFT code, RPA@r²SCAN dielectric matrix at one q-point with its ground state (8 atoms, 4 k-points, 842 empty bands, 150 eV screening cutoff): 24 s on 16 vCPUs (AMD EPYC).", "Our DFT code, DD-RSH-CAM single point (8 atoms, 80 k-points): 2.6 min on 16 vCPUs (AMD EPYC).", "Our DFT code, r²SCAN single point, 2 runs (8 atoms): 9 s (48 k-points) and 24 s (200 k-points) on 4 vCPUs (AMD EPYC).", "Our DFT code, r²SCAN single point with band energies, 3 runs (8 atoms): from 8 s (48 k-points, bands at 5 k-points) to 26 s (48 k-points, bands at 108 k-points) on 4 vCPUs (AMD EPYC), summing to 51 s.", "Our DFT code, HSE06 single point (8 atoms, 80 k-points): 1.8 min on 16 vCPUs (AMD EPYC).", "Our DFT code, r²SCAN DFPT Γ-point phonons, permittivity and Born charges with their ground state (8 atoms, 128 k-points, 363-point k-mesh for the density and further k-points of its own for the field's response): 2.2 min on 16 vCPUs (AMD EPYC).", "pydefect, finite-size charge corrections, 13 runs: 2 to 3 s each on 4 vCPUs, summing to 28 s.", "Its runs, timed or not, include those on the perfect crystal, and the semilocal search for the defect's structures."]}}